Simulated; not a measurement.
{"formula": "V2Sb(PO4)3", "space_group": "C2/c", "property": "electronic permittivity and Born charges", "method": {"name": "HSE06 perturbation theory, with the ions held, on the structure from r²SCAN+U (U = 1 eV on V), in its magnetic order", "program": "dft", "known_error": "In our tests of HSE06 on 15 magnetic insulators, beside four in which it gave no value or didn't finish, the electronic permittivity was typically 6% from the measured one, and no crystal's mean error was much over 10%, except in two compounds of Eu, whose values were 20 and 51% too high."}, "notes": ["The indices and the reflectance, at normal incidence, hold well below the gap and above the vibrations, and the polarisability is by Clausius and Mossotti's relation. A single permittivity is a mean over directions, and the single index and the reflectance follow from the mean electronic permittivity. The principal indices are listed lowest first, and the birefringence is their spread.", "Tensors have x along a and y in the plane of a and b, and a Born tensor is that of the atom at its site's listed position, with a row for each direction of the field. An element's sites are numbered in the structure's order.", "The values leave out spin–orbit coupling.", "The remaining notes are on the crystal's structure and ground state.", "In our tests on oxides, the gap in r²SCAN with a U missed measured ones by 0.5 eV on average, and was about as often too wide as too narrow.", "r²SCAN+U can choose the wrong magnetic order, or give one to a crystal that really has none.", "With a U, an order of the d orbitals can distort a crystal far more than it really does."], "caution": "Some of these results are doubtful; see the notes after them.", "structure": {"cell": {"a": 14.891, "b": 8.585, "c": 8.84, "beta": 124.84}, "sites": [["V", "8f", 0.1029, 0.249, 0.5612], ["Sb", "4c", 0.25, 0.25, 0], ["P", "4e", 0, 0.9611, 0.25], ["P", "8f", 0.1445, 0.3948, 0.2492], ["O", "8f", 0.0413, 0.3418, 0.0692], ["O", "8f", 0.0603, 0.0551, 0.4266], ["O", "8f", 0.0871, 0.146, 0.7587], ["O", "8f", 0.152, 0.3542, 0.4215], ["O", "8f", 0.1584, 0.4246, 0.7521], ["O", "8f", 0.2405, 0.3224, 0.2481]], "relaxed_in": "r²SCAN+U (U = 1 eV on V)", "starting_structure": "a calculated one from the Materials Project"}, "values": {"electronic_permittivity": 3.47, "refractive_index": 1.86, "principal_refractive_indices": [1.821, 1.833, 1.936], "birefringence": 0.114, "reflectance_below_the_gap": 0.091, "electronic_polarisability_Å3_per_formula_unit": 25.0, "electronic_permittivity_tensor": [[3.32, 0, 0.04], [0, 3.36, 0], [0.04, 0, 3.74]], "born_charges_e": [{"site": "V", "mean": 3.89, "tensor": [[3.66, -0.2, 0.18], [-0.31, 3.74, 0.1], [0.24, 0.12, 4.28]]}, {"site": "Sb", "mean": 4.93, "tensor": [[3.77, -0.02, 0.11], [0.23, 3.82, 0.09], [0.05, 0.02, 7.2]]}, {"site": "P1", "mean": 4.5, "tensor": [[4.72, 0, -0.29], [0, 5.0, 0], [0.72, 0, 3.77]]}, {"site": "P2", "mean": 4.35, "tensor": [[4.77, 0, 0.3], [0.13, 4.7, 0.14], [-0.3, 0.63, 3.57]]}, {"site": "O1", "mean": -2.09, "tensor": [[-2.35, -0.72, -1.34], [-0.8, -1.59, -0.89], [-1.01, -0.75, -2.32]]}, {"site": "O2", "mean": -2.09, "tensor": [[-1.15, 0.11, 0.12], [0.07, -2.78, -1.59], [-0.08, -1.28, -2.35]]}, {"site": "O3", "mean": -2.28, "tensor": [[-2.73, -1.36, -0.53], [-1.43, -1.97, -0.46], [-0.56, -0.33, -2.13]]}, {"site": "O4", "mean": -1.94, "tensor": [[-2.18, -0.6, 1.08], [-0.61, -1.42, 0.59], [1.06, 0.46, -2.22]]}, {"site": "O5", "mean": -2.28, "tensor": [[-0.97, 0.28, -0.17], [0.36, -3.71, 0.64], [-0.02, 0.47, -2.16]]}, {"site": "O6", "mean": -2.28, "tensor": [[-3.31, 1.05, 0.45], [0.98, -1.39, -0.27], [0.28, -0.22, -2.16]]}]}, "ground_state": {"method": "r²SCAN+U", "program": "dft", "energy_above_hull_meV_per_atom": 59, "magnetic_order": "antiferromagnetic"}, "notes_on_the_results": {"notes": ["The structure's stability wasn't tested in HSE06. In r²SCAN+U a vibration at Γ is imaginary, at 71i cm⁻¹.", "The remaining notes are on the crystal's structure and ground state.", "The crystal's relaxation began in space group R-3c with 36 atoms in the primitive cell, and didn't keep that symmetry."]}, "run_times": {"this_property": ["HSE06 single point (36 atoms, 2×2×2 k-mesh, spin-polarised): 4.4 min on 16 vCPUs (AMD EPYC).", "HSE06 DFPT permittivity and Born charges with their ground state (36 atoms, 2×2×2 k-mesh, further k-points of its own for the field's response, spin-polarised): 4.1 min on 32 vCPUs (AMD EPYC).", "Together these used 3.4 vCPU-hours."]}}